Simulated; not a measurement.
{"what": "The least recoil energy that knocks O off a surface, as in sputtering and in the ion step of plasma atomic layer etching", "surface": "a rearranged form of amorphous SiO₂ with F", "kick": "It's given to the O atom, along the outward normal.", "series": "Other records change the material, its ending, the modifier, its coverage, the kicked atoms or the angle.", "method": "Born–Oppenheimer molecular dynamics in plane-wave PAW DFT, with r²SCAN in VASP, a cutoff of 400 eV and no dipole correction. It has Γ alone, Gaussian smearing of 0.08 eV, whose free energy it follows, and the PAW files F, H, O and Si.", "search": "The kicked atoms are given one common velocity, and the rest start still, at 0 K. Velocity Verlet moves them on VASP's forces, with no thermostat and a time step that keeps each move under about 0.1 Å. As bonds stretch, the electrons are solved again from spin-polarised starts, and a lower state is taken. A trial near the threshold then goes back to about where that state became the lower. The energy that it still gains is added to the outward motion of the kicked atoms and their ligands. A trial ends once the leading atom has turned back, or has come clear, with whatever it carries, by 2.5 Å more than the covalent radii's sum and at least 4 Å, or by 0.8 Å less once it's over the whole slab and pulled by under 0.2 eV/Å. One that does neither in 1.6 ps or 700 steps, or that nears the slab's next image, counts as not leaving. One that is clear counts as leaving if it has energy to spare. That is its kinetic energy along the normal, less the binding that remains and the numerical drift of the total energy, of which a hot molecule, or one with atoms that weren't kicked, is charged only its rise's share. The binding comes from the slab and the fragment calculated apart, each neutral and as it stands. Kicks are tried until one that takes it off and one that doesn't lie within 6%. That assumes that a stronger kick never does less, which can fail where the atom runs into others or can take them with it. Where that seemed likely, a weaker kick was tried too.", "limits": "This is one site and one direction, and counts only the first flight. What leaves is taken to be neutral, and the electrons stay in their lowest state that was found. Their total spin is free to change, which a real flight may be too quick for, and would then cost more. There are no vibrations, which would spread the threshold, and no spin–orbit coupling, which would lower it for a heavy open-shell atom. It isn't the ion energy at which sputtering begins, since an ion passes on only part of its energy, and that has to be turned outwards.", "check_against_measurements": "Three thresholds in r²SCAN were checked against electron-beam damage. A threshold's largest part is the energy to free an atom, which was checked by 24 elements' cohesive energies, without zero-point or spin–orbit terms. In r²SCAN those are a mean of 0.36 eV (6%) off, and the differences between elements 0.51 eV (25%), of which 94% have the right sign. The three thresholds meet the marks that were set beforehand, and those differences miss theirs, of 20%. Neither check has a surface of this sort, so it's unchecked.", "slab": "F₆H₆O₅₄Si₂₉, over 145 Å². The slab was cut from a glass that the learned potential PET-MAD-S 1.6 quenched from the melt, and that r²SCAN+rVV10 relaxed to zero stress. Its lower part is held, and the cut bonds there are capped with H or OH. That potential chose which silanols to condense, and annealed the top, and r²SCAN+rVV10 then chose among several forms. F took the place of every silanol's OH, and one Si bears two. This is one patch of 1.5 nm² of one glass, whose sites differ from each other and from other patches'. It has strained small rings, and hollows about 5 Å deep. Its highest filled level lies at its back. All that, and any count in its name, describes the surface as it was first made. A further search with nothing added, on learned potentials and then in DFT, found a rearranged form, which is the start here. Its energy against the first, in eV a cell, is -1.61 in r²SCAN+rVV10, -1.81 in RPBE and -1.60 in rev-vdW-DF2. Back bonds broken: 3 Si–O. New ones: 3 Si–O. A real surface needn't have this form. Its lattice is r²SCAN+rVV10's, from our DFT code. Its free atoms were relaxed in r²SCAN in VASP, to a largest force of 0.04 eV/Å.", "threshold_in_r²SCAN": {"eV": 10.9, "between_eV": [10.61, 11.19], "found": "as the middle of those two kicks, to within 2.7%", "the_O_leaves_just_above_it_as": "O", "ratio_to_the_frozen_removal_energy": 1.15}, "the_kicked_atoms": {"about": "In r²SCAN, before the kick. Bonds are judged by distance, up to 1.25 times the covalent radii's sum, but none is counted between a compound's cations, and only one for an H on a non-metal. Bader's charges scatter by about 0.1 e between like atoms.", "kicked_mass_Da": 16.0, "depth_of_the_O_under_the_highest_atom_Å": 0.8, "bonds_to_the_rest_Å": {"O–Si": [1.61, 1.61]}, "Bader_charges_e": {"the_kicked_O": -1.61, "mean_of_the_atoms_that_hold_it": {"Si": 3.25}}, "the_slab's_gap_on_these_k_points_eV": 6.54}, "frozen_removal_energy": {"about": "The energy to take the kicked atoms far away with every atom frozen, theirs and the slab's, as single points on the r²SCAN structure. The slab and the free atoms are each neutral, and each the lowest that a few starting spins led to. The other methods start from r²SCAN's electronic states, and only rVV10 has long-range dispersion. Nothing relaxes, so it's more than a desorption energy.", "eV": {"r²SCAN": 9.45, "r²SCAN+rVV10": 9.51, "PBEsol": 9.62, "RPBE": 8.69, "HSE06": 9.22}, "the_methods": "agree that it costs energy", "spread_eV": 0.92, "spread_%_of_r²SCAN's": 9.8, "moments_in_r²SCAN_μB": {"free O": 2, "the slab that is left": 0.0}}, "trials_in_r²SCAN": [{"kick_eV": 10.61, "outcome": "the O turned back", "after_fs": 68, "steps_calculated": 42, "highest_rise_Å": 2.07, "gained_by_changes_of_spin_state_eV": 0.06, "drift_of_the_total_energy_%_of_the_kick": 0.7}, {"kick_eV": 11.19, "outcome": "O leaves", "after_fs": 120, "steps_calculated": 54, "highest_rise_Å": 3.91, "kinetic_energy_along_the_normal_eV": 0.29, "binding_that_remains_eV": 0.02, "spare_eV": 0.21, "gained_by_changes_of_spin_state_eV": 0.17, "drift_of_the_total_energy_%_of_the_kick": 0.5}, {"kick_eV": 13.53, "outcome": "O leaves", "after_fs": 38, "steps_calculated": 34, "highest_rise_Å": 3.02, "kinetic_energy_along_the_normal_eV": 3.18, "binding_that_remains_eV": 0.06, "spare_eV": 3.07, "gained_by_changes_of_spin_state_eV": 0.44, "drift_of_the_total_energy_%_of_the_kick": 0.4}], "least_energy_of_a_particle_that_could_give_the_kick": {"about": "By the kinematics of one elastic head-on collision, from the r²SCAN threshold. They hold only for one direct hit from behind the atom, as by an electron that has crossed a thin foil, and aren't thresholds for a plasma's ions.", "an_ion_eV": {"He": 17.0, "Ne": 11.0, "Ar": 13.3, "Kr": 20.2, "Xe": 28.1}, "an_electron_keV": 74.1}, "tests_of_the_method": {"The frozen removal energy in r²SCAN on a shifted 2×2 mesh": {"eV": 9.45, "difference_eV": 0.0, "difference_%": 0.0}}, "structure": {"about": "In Å, with atoms counted from 0.", "cell": [[12.048, 0.0, 0.0], [-0.184, 12.041, 0.0], [0.0, 0.0, 24.7]], "symbols": ["O", "Si", "Si", "Si", "O", "Si", "O", "O", "O", "O", "O", "O", "O", "O", "O", "O", "Si", "Si", "Si", "Si", "Si", "O", "O", "O", "O", "O", "H", "H", "O", "O", "H", "H", "H", "H", "Si", "Si", "O", "O", "O", "O", "O", "Si", "O", "O", "Si", "O", "O", "O", "Si", "O", "Si", "O", "Si", "Si", "Si", "Si", "O", "O", "O", "Si", "O", "O", "O", "O", "Si", "O", "O", "O", "O", "O", "O", "O", "O", "Si", "O", "Si", "O", "Si", "Si", "Si", "Si", "O", "O", "O", "F", "O", "F", "F", "Si", "Si", "O", "O", "F", "F", "F"], "positions": [[8.161, 3.645, 3.092], [6.606, 3.958, 3.436], [6.571, 8.685, 3.449], [0.771, 0.764, 3.654], [7.192, 10.182, 3.744], [9.444, 3.98, 4.027], [5.076, 8.57, 4.086], [7.549, 7.546, 4.092], [5.941, 2.668, 4.148], [2.237, 0.405, 4.21], [6.488, 5.182, 4.481], [9.145, 0.083, 4.704], [11.695, 0.874, 4.784], [9.067, 5.368, 4.81], [3.884, 10.753, 4.875], [9.703, 2.679, 4.951], [7.654, 6.183, 4.968], [7.948, 10.878, 5.0], [10.2, 1.178, 5.301], [4.285, 9.267, 5.312], [3.326, 0.06, 5.346], [8.806, 9.659, 5.647], [2.968, 8.441, 5.835], [6.863, 11.426, 6.101], [5.329, 9.28, 6.562], [2.308, 11.819, 6.685], [5.891, 4.253, 2.189], [6.495, 8.504, 2.0], [0.771, 2.226, 2.933], [0.269, 11.59, 2.618], [10.634, 4.226, 3.212], [2.94, 4.14, 3.884], [1.397, 2.37, 2.221], [11.44, 11.547, 2.236], [2.825, 4.303, 5.306], [5.243, 2.579, 5.617], [4.429, 1.192, 5.64], [2.623, 5.863, 5.619], [4.22, 3.782, 5.934], [1.6, 3.469, 5.967], [7.493, 6.422, 6.542], [2.891, 7.051, 6.657], [6.341, 2.725, 6.787], [10.255, 1.121, 6.925], [9.217, 9.654, 7.24], [4.375, 6.902, 7.329], [10.656, 10.292, 7.605], [11.473, 3.381, 7.422], [1.036, 3.305, 7.477], [9.207, 8.114, 7.678], [6.967, 11.531, 7.708], [8.822, 3.254, 7.591], [5.217, 8.209, 7.833], [7.999, 7.067, 7.921], [10.223, 2.47, 7.848], [7.419, 2.533, 7.948], [1.69, 7.07, 7.745], [7.725, 0.946, 8.079], [8.07, 10.42, 8.118], [2.079, 0.369, 8.142], [1.563, 1.901, 8.059], [0.675, 11.526, 8.739], [6.655, 7.805, 8.456], [1.51, 4.54, 8.412], [11.325, 10.768, 9.015], [5.561, 11.367, 8.481], [4.325, 8.819, 9.029], [8.701, 6.03, 8.944], [3.204, 12.405, 9.103], [6.953, 2.975, 9.435], [-0.42, 9.457, 9.917], [10.335, 2.117, 9.414], [10.241, 11.632, 9.856], [4.192, 9.124, 10.603], [11.452, 6.15, 8.806], [4.619, 11.9, 9.705], [10.129, 7.413, 10.699], [9.891, 0.982, 10.473], [10.118, 6.12, 9.735], [6.928, 1.924, 10.681], [1.767, 7.4, 11.524], [4.32, 10.718, 10.767], [5.617, 0.998, 10.505], [8.3, 1.051, 10.777], [6.775, 2.749, 12.01], [2.791, 8.589, 11.168], [10.179, 4.815, 10.623], [10.634, 1.226, 11.841], [1.027, 6.038, 8.81], [11.102, 8.605, 11.182], [0.343, 8.019, 11.952], [1.589, 6.388, 10.282], [10.286, 9.51, 12.176], [5.361, 8.419, 11.395], [2.326, 6.588, 12.748]], "held_atoms": [0, 1, 2, 3, 4, 5, 6, 7, 8, 9, 10, 11, 12, 13, 14, 15, 16, 17, 18, 19, 20, 21, 22, 23, 24, 25, 26, 27, 28, 29, 30, 31, 32, 33], "kicked_atoms": [90], "direction_of_the_kick": [0, 0, 1], "moves_of_over_0.2_Å_by_the_end_of_the_trial_at_11.19_eV": {"O 39": [0.06, 0.08, 0.2], "O 63": [-0.13, 0.01, 0.19], "O 67": [-0.12, 0.21, 0.29], "O 70": [0.05, 0.05, 0.22], "O 72": [0.08, -0.07, 0.18], "O 76": [0.24, -0.05, 0.18], "Si 80": [-0.24, 0.11, -0.07], "O 85": [-0.2, 0.11, -0.1], "Si 89": [0.4, -0.17, 0.21], "O 90": [0.45, 0.03, 3.91], "F 92": [0.89, -0.48, 0.68], "F 93": [-0.23, -0.05, 0.15], "F 94": [-0.76, 0.35, 0.19]}}, "run_times": ["r²SCAN relaxation in VASP (95 atoms): 824 s on 16 vCPUs (Intel Xeon).", "single point in VASP (r²SCAN), 6 runs (94 to 95 atoms): 95 to 656 s each on 16 vCPUs (AMD EPYC).", "single points of a free atom or molecule in VASP, in several spin states (r²SCAN) (1 atoms): 37 s on 16 vCPUs (AMD EPYC).", "a leg of a r²SCAN trajectory in VASP, 10 runs (95 atoms): 2,242 to 6,046 s each on 16 vCPUs (AMD EPYC, Intel Xeon).", "single points in VASP (r²SCAN, r²SCAN+rVV10, PBEsol, RPBE), 2 runs (94 to 95 atoms): 338 to 478 s each on 16 vCPUs (AMD EPYC).", "single points of a free atom or molecule in VASP, in several spin states (r²SCAN, r²SCAN+rVV10, PBEsol, RPBE) (1 atoms): 45 s on 16 vCPUs (AMD EPYC).", "r²SCAN single point in VASP, with Bader's charges by critic2 (95 atoms): 151 s on 16 vCPUs (AMD EPYC).", "single points in VASP (r²SCAN, HSE06), 2 runs (94 to 95 atoms): 263 to 458 s each on 16 vCPUs (AMD EPYC).", "single points of a free atom or molecule in VASP, in several spin states (r²SCAN, HSE06) (1 atoms): 55 s on 16 vCPUs (AMD EPYC)."]}